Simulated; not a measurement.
{"formula": "RbCoBr2F", "space_group": "P2_1/m", "property": "magnetic ground state among collinear orders", "method": {"name": "r²SCAN+U+rVV10 (U = 2.3 eV on Co)", "program": "dft", "known_error": "On oxides and halides with a U in our tests, it told rightly whether a magnet has a net moment or is an antiferromagnet in 158 of 184, missed measured ordered moments by 0.3 μB on average, and gave an order to 10 of 11 that really have none. Its competing phases and elements may have used any of our builds. Put on one zero, their energies agreed within 0.13 meV per atom in nine of ten, but about one magnetic run in fifty ended in another state."}, "notes": ["The moments are spins alone, and a site's is that within a sphere whose radius is about 0.4 of its atom's shortest bond.", "A label such as Br1 counts that element's sites, in the structure's order.", "In our tests on five chlorides and bromides, the gap in r²SCAN with a U was up to 1.5 eV too narrow. We have tested no fluoride, whose gap may be several eV too narrow."], "caution": "Some of these results are doubtful; see the notes after them.", "structure": {"cell": {"a": 7.676, "b": 3.997, "c": 8.379, "beta": 106.87}, "sites": [["Rb", "2e", 0.1315, 0.25, 0.3289], ["Co", "2e", 0.3534, 0.25, 0.8127], ["Br", "2e", 0.5912, 0.25, 0.3613], ["Br", "2e", 0.701, 0.25, -0.0172], ["F", "2e", 0.1006, 0.25, 0.6907]], "relaxed_in": "r²SCAN+U+rVV10 (U = 2.3 eV on Co)", "starting_structure": "a calculated one from the Alexandria database"}, "values": {"magnetic_order": "antiferromagnetic", "kind_of_order_is_decided_in_this_method": true, "net_moment_μB_per_formula_unit": 0.0, "site_moments_μB": {"Co": [2.49, -2.49], "Br1": [0.07, -0.07], "Br2": [0.07, -0.07], "F": [0.06, -0.06]}, "list_of_orders": [{"order": "the ground state's order (spins opposed in none of the Co–Co pairs at 3.85 Å, all at 6.58 Å and none at 6.66 Å)", "energy_meV_per_magnetic_atom": -1.4}, {"order": "spins opposed in none of the Co–Co pairs at 3.85 Å, all at 6.58 Å and all at 6.66 Å", "energy_meV_per_magnetic_atom": -1.4}, {"order": "spins opposed in all of the Co–Co pairs at 3.85 Å, all at 6.58 Å and all at 6.66 Å", "energy_meV_per_magnetic_atom": -0.3}, {"order": "spins opposed in all of the Co–Co pairs at 3.85 Å, all at 6.58 Å and none at 6.66 Å", "energy_meV_per_magnetic_atom": -0.3}, {"order": "parallel spins", "energy_meV_per_magnetic_atom": 0}]}, "ground_state": {"method": "r²SCAN+U+rVV10", "program": "dft", "energy_above_hull_meV_per_atom": 67}, "notes_on_the_results": {"notes": ["By their coarse meshes of k-points, the list's energies can be several meV off.", "Spins are parallel out to 4.00 Å, and opposed in all of the Co–Co pairs at 6.58 Å and in none at 6.66 Å. The spins form alternating (1 0 −1) layers, 6.4 Å apart.", "This is the lowest state found from 15 collinear starts. The list's distances and energies, per Co, are from rougher runs with fewer k-points, on the structure relaxed from parallel spins. With the full k-points, and relaxed only where that promised a gain, this state lies 1.4 meV per Co below parallel spins. Relaxing this order promised next to no gain, so its structure is the one to which the parallel start relaxed. The list leaves out further states, from −0.1 up.", "The electrons with a U may settle in several states, and this is the lowest that a search found in this cell."]}}